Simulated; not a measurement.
{"formula": "FeSe2", "space_group": "Pnnm", "property": "sound speeds, the Debye temperature, and rough estimates of the thermal conductivity", "method": {"name": "Christoffel's equation for sound, starting from the crystal as relaxed in vdW-DF3-opt2", "program": "VASP 6.6.1", "run_in": "vdW-DF3-opt2", "by_quantity": ["Debye temperature, longitudinal speed of sound, transverse speed of sound: vdW-DF3-opt2, from the elastic constants"], "in_general": "The elastic constants, from strained cells in the ground state's own method, give the speeds and the Debye temperature. Cahill's model gives the conductivity of a glass, and Slack's formula a rough one for the crystal, with no scattering calculated and the anharmonicity guessed from Poisson's ratio. In our test on 51 measured crystals, with r²SCAN's elastic constants, Slack's was typically off by a factor of 2.6, either way. The ground state's own program gives the stresses. Our own scripts fit the elastic constants to them, and apply the published formulas."}, "values": {"longitudinal_sound_speed_of_a_polycrystal_in_km/s": 5.96, "shear_sound_speed_of_a_polycrystal_in_km/s": 3.65, "Debye_mean_of_the_sound_speeds_in_km/s": 4.01, "highest_sound_speed_in_any_direction_in_km/s": 6.5, "lowest_sound_speed_in_any_direction_in_km/s": 3.15, "acoustic_impedance_of_a_polycrystal_in_MRayl": 43.0, "Debye_temperature_from_the_elastic_constants_in_K": 470, "least_lattice_thermal_conductivity_at_300_K_by_Cahill's_model_in_W/(m_K)": 1.0, "lattice_thermal_conductivity_at_300_K_by_Slack's_formula_in_W/(m_K)": 38.0}, "structure": {"cell": {"a": 4.783, "b": 5.752, "c": 3.573}, "sites": [["Fe", "2a", 0, 0, 0], ["Se", "4g", 0.2182, 0.3665, 0]], "relaxed_in": "vdW-DF3-opt2", "starting_structure": "a measured one from the Crystallography Open Database"}, "notes_on_the_results": {"notes": ["Sound, from the elastic constants by VASP's vdW-DF3-opt2: in a polycrystal 5.96 km/s lengthwise and 3.65 in shear, from a bulk modulus of 128 GPa, a shear modulus of 96.3 GPa and a density of 7.22 g/cm³. Its acoustic impedance is 43.0 MRayl.", "The three waves' speeds in km/s are 5.62, 4.07 and 3.85 along a; 6.50, 4.07 and 3.16 along b; 5.81, 3.85 and 3.16 along c. Over all directions they range from 3.15 to 6.50.", "Debye temperature: 470 K, from a mean speed of 4.01 km/s, which is over the single crystal's directions and weights the slowest waves most.", "Cahill's model gives 1.00 W/(m K) at 300 K for the conductivity that its lattice would have as a glass, which is roughly the least that it could have.", "Slack's formula gives 38 W/(m K) at 300 K, for 6 atoms in the primitive cell and a Grüneisen parameter of 1.28, which is only guessed from Poisson's ratio, 0.20. No scattering of phonons was calculated."]}, "run_times": {"this_calculation": ["The learned potential PET-OMat, finite-difference Hessian to precondition DFT's relaxation, 6 runs (6 atoms): 8 to 9 s each on 4 vCPUs (Intel Xeon), summing to 50 s.", "VASP, vdW-DF3-opt2 relaxation in a fixed cell for the elastic constants, 6 runs (6 atoms, 3,192 k-points): from 6.1 min (3 steps) to 19 min (2 steps) on 16 vCPUs, summing to 69 min.", "Together these used 19 vCPU-hours."]}}